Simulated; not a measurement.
{"formula": "RaSrCrAmO6", "space_group": "C2/c", "property": "relaxed structure and formation energy", "method": {"name": "r²SCAN+U (U = 1 eV on Cr)", "program": "dft", "known_error": "On oxides and halides with a U in our tests, it missed measured formation enthalpies by 0.03 eV per atom and volumes by 1% on average."}, "notes": ["DFT took every step of the relaxation. No distortion of lower symmetry was looked for, except any that an order of spins or orbitals brings, so the crystal may be unstable against one.", "The values with spin–orbit coupling rest on a further run, with no atom moved and the spins started along c. All the others leave it out. With Pa to Cm we haven't tested the coupling's effect on the formation energy against measurement, and it can differ much between functionals and between programs.", "The hull is built from a list of measured and predicted phases of these elements, in the same method. Most of those were relaxed by a learned potential and then loosely by DFT, which in a few left the potential's cell as it was.", "The energies of the metals with a U, and of O₂, F₂ and Cl₂, each have a shift that is fitted to measured formation enthalpies.", "The density takes Am's mass number as 243.", "A label such as O1 counts that element's sites, in the structure's order.", "Nearly all the compounds of Am and Ra from which the hull is built are copies of like elements' compounds, so a missing competing phase is likelier than usual.", "A partly filled 5f shell has several states in r²SCAN, and a calculation can end in one that is up to 0.1 eV per atom above the lowest, with another gap and another ranking of the magnetic orders. In our tests against measurement, r²SCAN bound trivalent americium too weakly, by about 0.8 eV for each Am atom, and tetravalent by 0.4. So it can make americium divalent where it really isn't.", "The moments on americium are the spins alone, without the orbital moment. In trivalent americium, the usual kind, the orbital moment cancels the spin, so americium may really have no moment.", "Radium and americium have no stable isotopes, so this crystal is radioactive.", "r²SCAN+U can choose the wrong magnetic order, or give one to a crystal that really has none."], "values": {"formation_energy_eV_per_atom": -2.827, "energy_above_hull_meV_per_atom": 69, "band_gap_eV": 0.75, "gap_is_direct": false, "least_direct_gap_eV": 0.95, "density_g_per_cm3": 8.35, "volume_Å3_per_atom": 14.01, "magnetic_order": "ferrimagnetic", "kind_of_order_is_decided_in_this_method": true, "net_moment_μB_per_formula_unit": 1.0, "formation_energy_with_spin_orbit_eV_per_atom": -2.889, "band_gap_with_spin_orbit_eV": 0.77, "dimensions_of_bonding": 3, "is_polar": false, "nearest_neighbours_Å": {"Cr–O": 2.0, "Am–O": 2.11, "Sr–O": 2.78, "Ra–O": 2.87}, "neighbours": {"Ra": "12 O at 2.87 to 3.06 Å [RaO₁₂ cuboctahedron]", "Sr": "12 O at 2.78 to 3.06 Å [SrO₁₂ cuboctahedron]", "Cr": "6 O (2 at 2.00 and 4 at 2.01 Å) [CrO₆ octahedron, angles 87 to 93°]", "Am": "6 O (2 at 2.11 and 4 at 2.12 Å) [AmO₆ octahedron, angles 87 to 93°]", "O1, O2 and O3": "1 Cr at 2.00 to 2.01 Å, 1 Am at 2.11 to 2.12 Å, 2 Sr at 2.78 to 3.06 Å and 2 Ra at 2.87 to 3.06 Å"}, "shortest_distances_of_other_pairs_Å": {"Sr–Cr": 3.55, "Sr–Am": 3.55, "Ra–Am": 3.57, "Ra–Cr": 3.57}, "lowest_mixture_of_other_formulas": [{"formula": "Ra3Cr2O8", "space_group": "C2", "share_of_atoms": 0.382, "formation_energy_eV_per_atom": -2.617, "structure_is_by_analogy": true}, {"formula": "Sr2AmO4", "space_group": "Pbam", "share_of_atoms": 0.278, "formation_energy_eV_per_atom": -3.168, "structure_is_by_analogy": true}, {"formula": "SrCr2O4", "space_group": "Pmmn", "share_of_atoms": 0.144, "formation_energy_eV_per_atom": -2.66, "structure_is_from": "the Materials Project"}, {"formula": "Am11O20", "space_group": "P-1", "share_of_atoms": 0.137, "formation_energy_eV_per_atom": -3.272, "structure_is_by_analogy": true}, {"formula": "RaAmO3", "space_group": "R-3c", "share_of_atoms": 0.059, "formation_energy_eV_per_atom": -3.113, "structure_is_by_analogy": true}], "energy_above_that_mixture_meV_per_atom": 69}, "structure": {"cell": {"a": 8.25, "b": 8.263, "c": 8.219, "beta": 90.05}, "sites": [["Ra", "4e", 0, 0.0007, 0.25], ["Sr", "4e", 0, 0.5037, 0.25], ["Cr", "4c", 0.25, 0.25, 0], ["Am", "4d", 0.25, 0.25, 0.5], ["O", "8f", 0.0067, 0.2589, 0.0147], ["O", "8f", 0.2343, 0.2552, 0.7568], ["O", "8f", 0.2451, 0.4934, 0.9997]], "relaxed_in": "r²SCAN+U (U = 1 eV on Cr)", "before_relaxation": {"source": "a guess, made by putting other elements into another crystal's structure, with its cell estimated from like compounds, by learned potentials and a fit to DFT's volumes", "space_group": "P-1", "cell": {"a": 5.829, "b": 5.884, "c": 8.315, "alpha": 90.36, "beta": 90.43, "gamma": 90.76}, "sites": [["Ra", "2i", 0.0054, 0.5101, 0.2497], ["Sr", "2i", 0.4979, 0.9829, 0.7511], ["Cr", "1a", 0, 0, 0], ["Cr", "1h", 0.5, 0.5, 0.5], ["Am", "1b", 0, 0, 0.5], ["Am", "1e", 0.5, 0.5, 0], ["O", "2i", 0.0482, 0.9865, 0.7695], ["O", "2i", 0.2036, 0.2338, 0.0144], ["O", "2i", 0.2524, 0.7903, 0.0307], ["O", "2i", 0.2559, 0.3072, 0.4912], ["O", "2i", 0.3002, 0.7619, 0.4703], ["O", "2i", 0.4686, 0.5308, 0.7303]]}}, "notes_on_the_results": {"notes": ["The crystal's relaxation began in space group P-1 with 20 atoms in the primitive cell, and ended within 0.03 Å of the higher symmetry of space group C2/c.", "Through its 12 O, Ra shares faces with 2 Ra, 4 Sr, 4 Cr and 4 Am, and corners with 4 Ra and 8 Sr. Through its 12 O, Sr shares faces with 4 Ra, 2 Sr, 4 Cr and 4 Am, and corners with 8 Ra and 4 Sr. Through its 6 O, Cr shares faces with 4 Ra and 4 Sr, and corners with 6 Am. Through its 6 O, Am shares faces with 4 Ra and 4 Sr, and corners with 6 Cr.", "The formation energy is relative to bcc Ra, fcc Sr (ferromagnetic in r²SCAN, unlike the real metal; the moments lower that metal by about 8 meV per Sr atom), Cr's fitted energy, distorted double hcp Am (antiferromagnetic in r²SCAN, unlike the real metal) and O₂'s fitted energy.", "Another structure of this formula, one built by analogy with a form of BaSrCeCrO₆, in space group F-43m, lies 7 meV per atom above the crystal.", "Against the structure on which the magnetic orders were first compared, the lowest one's relaxation shifts atoms by up to 0.13 Å.", "Occupations of the d shells' natural orbitals, out of 1 for each spin, with U = 1 eV on Cr: Cr, majority 0.98 × 3, 0.31 × 2 and minority 0.22 × 2, 0.10 × 3.", "The band gap runs from the top of the valence bands at the zone-boundary point k = (0, 1, 0) in the minority spin to the bottom of the conduction bands at the zone-boundary point k = (0.5, 0.5, −0.5) in the other. The least direct gap within one spin lies at the zone-boundary point k = (0.5, 0.5, −0.5). r²SCAN puts the filled 5f levels of americium too high and the empty ones too low, so the real gap may be much wider than r²SCAN's, as it was by 1.5 to 2 eV in our tests of three dioxides. Here k is in the reciprocal axes of the conventional cell."]}, "run_times": {"relaxation_and_ground_state": ["r²SCAN+U single point, 22 runs (spin-polarised): from 31 s (20 atoms, 64 k-points, light settings) to 4.2 min (20 atoms, 36 k-points) on 16 vCPUs, summing to 35 min.", "r²SCAN+U search for the lowest filling of the orbitals (20 atoms, 8 k-points, spin-polarised, light settings): 7.0 min on 4 vCPUs (AMD EPYC).", "r²SCAN+U relaxation, 6 runs (spin-polarised): from 3.5 min (20 atoms, 150 k-points, 2 steps) to 33 min (40 atoms, 32 k-points, 23 steps) on 16 vCPUs, summing to 77 min.", "r²SCAN+U single point with band energies, 3 runs (20 atoms, spin-polarised): from 62 s (36 k-points, bands at 14 k-points) to 3.3 min (160 k-points, bands at 242 k-points) on 16 vCPUs (Intel Xeon), summing to 7.6 min.", "r²SCAN+U+SOC single point with band energies (20 atoms, 36 k-points, bands at 14 k-points): 3.8 min on 16 vCPUs (Intel Xeon).", "Together these used 33 vCPU-hours."]}}